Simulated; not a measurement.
{"formula": "Cr3Ir", "space_group": "Pm-3n", "property": "plasma frequency and Fermi velocity", "method": {"name": "r²SCAN", "program": "The DFT code and BoltzTraP2 26.3.1", "known_error": "In our tests on 28 metals, its plasma frequencies missed the measured ones by 13% in the median and were mostly too high, most of all in the magnets Fe and FeSn, at 1.7 and 2.6 times the measured."}, "notes": ["BoltzTraP2 interpolated the bands from 213 irreducible k-points. The sums over the Fermi surface are at 300 K, without spin–orbit coupling, averaged over magnetic domains. The plasma frequency is Drude's, unscreened. All electrons are taken to have one mean free path λ, which isn't calculated. Correlations that make electrons heavier are left out.", "These are the figures of the magnetic order that is given, and can change much with that order.", "The remaining notes are on the crystal's structure and ground state.", "A real form can lie above another if it is made at high pressure or temperature. DFT can also misrank two forms, as r²SCAN puts rutile above anatase, and hcp Co above bcc.", "r²SCAN puts the magnetic metals Cr, Fe and Co too low in energy beside many of their compounds, so one that has been made can seem unstable, most of all where that element is among its competing phases.", "r²SCAN can give a metal moments that are too large, or that the real one lacks, and can choose the wrong order."], "caution": "The crystal's structure or ground state is in some doubt; see the notes after the results.", "structure": {"cell": {"a": 4.716}, "sites": [["Cr", "6c", 0.25, 0, 0.5], ["Ir", "2a", 0, 0, 0]], "relaxed_in": "r²SCAN", "starting_structure": "a measured one from the Crystallography Open Database"}, "values": {"plasma_frequency_eV": 2.61, "rms_fermi_velocity_1e5_m_per_s": 1.94, "resistivity_times_mean_free_path_1e-16_ohm_m2": 14.9}, "ground_state": {"method": "r²SCAN", "program": "dft", "energy_above_hull_meV_per_atom": 89, "magnetic_order": "antiferromagnetic"}, "notes_on_the_results": {"notes": ["The remaining notes are on the crystal's structure and ground state.", "Another structure of this formula, one built by analogy with a form of Mn₃Ir, in space group Cmcm, lies 7 meV per atom below the crystal.", "In its magnetic order, a distortion strains the crystal by up to 1.2%, which is averaged out in the structure that is given."]}, "run_times": {"this_property": ["r²SCAN single point with band energies, 3 runs (8 atoms, 864 k-points, spin-polarised): from 27 s (bands at 88 k-points) to 79 s (bands at 213 k-points) on 16 vCPUs (AMD EPYC), summing to 2.4 min.", "BoltzTraP2, band interpolation and Boltzmann transport, 2 runs (8 atoms, 12 bands): 6 s (213 irreducible k-points) and 7 s (88 irreducible k-points) on 4 vCPUs (AMD EPYC).", "Together these used 39 vCPU-minutes."]}}